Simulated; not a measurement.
{"formula": "La4Bi2O9", "space_group": "P1", "property": "point defect", "of": {"defect": "Bi on La's site", "site": ["La", "1a", 0.0465, 0.6783, 0.3611]}, "method": {"name": "r²SCAN supercell at one k-point, searched from several starting structures in PBEsol, corrected for its size, and set against HSE06's band edges", "program": "VASP 6.6.1, with our DFT code for the band edges and the permittivity, and pydefect 0.10.1 for the correction"}, "notes": ["The band edges are HSE06's, by our DFT code, 3.6 eV apart. Aligned by the mean electrostatic potential, HSE06's valence-band top lies 0.43 eV below r²SCAN's, and its conduction-band bottom 0.29 eV above r²SCAN's, whose gap is 2.89 eV with the supercell's settings. These values leave out spin–orbit coupling, which narrows the ground state's gap by 0.13 eV. Unless it is said below, a deep level stays put while those edges move, so its depth changes by that edge's shift.", "Only the nearest neighbours are listed, so longer bonds may be left out.", "The remaining notes are on the crystal's structure and ground state.", "With spin–orbit coupling a gap in r²SCAN is usually too narrow, so it needn't be nearer the real one than the gap without."], "caution": "Some of these results are doubtful; see the notes after them.", "structure": {"cell": {"a": 5.815, "b": 5.842, "c": 9.325, "alpha": 108.78, "beta": 93.94, "gamma": 92.45}, "sites": [["La", "1a", 0, 0, 0], ["La", "1a", 0.0092, 0.3597, 0.723], ["La", "1a", 0.0465, 0.6783, 0.3611], ["La", "1a", 0.5638, 0.4941, 0.0176], ["Bi", "1a", 0.4609, 0.8434, 0.7441], ["Bi", "1a", 0.6219, 0.0811, 0.3179], ["O", "1a", 0.1668, 0.598, 0.5796], ["O", "1a", 0.2702, 0.1703, 0.8591], ["O", "1a", 0.2928, 0.7077, 0.9003], ["O", "1a", 0.3832, 0.7468, 0.2599], ["O", "1a", 0.7608, 0.6578, 0.844], ["O", "1a", 0.7666, 0.1747, 0.8648], ["O", "1a", 0.8241, 0.8332, 0.1748], ["O", "1a", 0.837, 0.3302, 0.2028], ["O", "1a", 0.8519, 0.0498, 0.4926]], "relaxed_in": "r²SCAN", "starting_structure": "a calculated one from the Materials Project"}, "values": {"stable_charges": null, "transition_levels": null, "formation_energy_with_fermi_level_at_valence_band_top_eV": null, "formation_energy_with_fermi_level_in_mid_gap_eV": null}, "ground_state": {"method": "r²SCAN", "program": "our DFT code", "energy_above_hull_meV_per_atom": 96, "magnetic_order": "none"}, "notes_on_the_results": {"notes": ["Charges from +2 to −4 were calculated, in a supercell of 60 atoms whose images lie 10.6 Å apart. There, at one mean-value k-point, away from Γ, VASP relaxed 32 defect structures with PBEsol, and then, with r²SCAN, the best at each charge that the defect held. A relaxation stops, often at its first step in the second functional, once it is predicted to gain under 4 meV more in the first or 8 meV in the second, and that gain is counted. One that runs out of steps may have up to 50 meV left. The size correction (after Kumagai and Oba) uses a static permittivity of 11 to 25 by axis. Of three sites it is on the one that is lowest at a charge of +2, by 0.63 and 0.77 eV in PBEsol. Its other charges were started only there, and on another site its levels may differ. Of the four sites that La has, only three were calculated.", "The defect's levels aren't settled, since at a charge of +2 and −4 the whole cell rearranged. Started from the same rearrangement, the perfect supercell gains nothing that matters in PBEsol, so the rearrangement is the defect's own, and reaches too far for this cell.", "The study goes on without counting those runs of the defect, so none of the numbers below is settled. As the Fermi level rises through the gap, the defect's charge goes from +2 to 0, then −2, then −3, then −4. (+2/0) lies 0.70 eV above the valence-band top and 2.91 eV below the conduction-band bottom. It takes more than one electron at once (negative U), and there the charge +1 lies 0.37 eV higher. (0/−2) lies 2.70 eV above the valence-band top and 0.91 eV below the conduction-band bottom. It takes more than one electron at once (negative U), and there the charge −1 lies 0.11 eV higher. (−2/−3) lies 3.08 eV above the valence-band top and 0.52 eV below the conduction-band bottom. (−3/−4) lies 3.34 eV above the valence-band top and 0.26 eV below the conduction-band bottom.", "At a charge of +2, it has 5 O at 2.04 to 2.27 Å, where La had 5 O at 2.30 to 2.51 Å. At a charge of 0, it has 4 O at 2.10 to 2.54 Å, where La had 5 O at 2.30 to 2.51 Å (of which 1 O is now 4.70 Å away), and one O atom has moved 3.6 Å away from the defect's site. At a charge of −2, it has 4 O at 2.30 to 2.75 Å, where La had 5 O at 2.30 to 2.51 Å (of which 1 O is now 5.17 Å away), and lies 0.5 Å off the site, and one O atom has moved 3.5 Å away from the defect's site. At a charge of −3, with one unpaired electron and 55% of the atoms' spin on one Bi, it has 2 O at 2.19 to 2.27 Å, where La had 5 O at 2.30 to 2.51 Å (of which 3 O are now 2.99 to 5.44 Å away), and lies 0.6 Å off the site, and one O atom has moved 3.8 Å away from the defect's site. At a charge of −4, it has 5 O at 2.15 to 2.66 Å, where La had 5 O at 2.30 to 2.51 Å, and lies 0.3 Å off the site, and 2 O atoms have moved 2.4 to 2.5 Å off their sites.", "Formation energy, not settled: −0.29 eV with the Fermi level in mid-gap (−1.69 eV at the valence-band top and −2.89 eV at the conduction-band bottom), under the conditions of growth that favour the defect most, with chemical potentials, counted from the elements at 0 K, of 0.00 eV for Bi and −5.73 eV for La, in equilibrium with solid La₂O₃ from the Materials Project and solid La₃Bi₅O₁₂ (structure by analogy). Where the energy is below zero, the defect would form until it had moved the Fermi level. These energies put the crystal 96 meV per atom above its competing phases of other formulas, so it is taken as level with them, which narrows the chemical potentials' range or fixes them.", "At a charge of +2 the defect can capture an electron from the conduction-band bottom, which frees 2.53 eV. Its luminescence isn't settled, since its levels aren't, so these numbers are only for information. The atoms then move, by 2.6 amu^½ Å in mass-weighted distance, and give 1.09 eV to phonons, so the emission peaks at 1.44 eV. Of that relaxation, 0.31 eV is the correction for the cell's size, mostly for the ions' polarisation beyond it. The motion and its forces are only those within the cell. By the forces that set off that motion, the phonons' mean energy is 64 meV, and so the Huang–Rhys factor is 17. That makes the band 0.62 eV wide at half its height in the cold, and 0.68 eV at 300 K. The two states' parabolas cross 0.48 eV up, which is the classical barrier to capture without light. Any error in HSE06's gap passes into these energies. This capture is at the level (+2/+1), 1.07 eV above the valence-band top and 2.53 eV below the conduction-band bottom. That isn't among the levels above, since the state at a charge of +1 misses being stable by 0.37 eV where it comes nearest. In that state, with one unpaired electron and 86% of the atoms' spin on four O and one Bi, it has 5 O at 2.15 to 2.43 Å, where La had 5 O at 2.30 to 2.51 Å.", "At a charge of +2 and −4 at least one starting structure didn't settle, or rearranged the whole cell, and is left out. Much of the conduction-band bottom lies on La, whose 4f levels r²SCAN misplaces, so the defect's levels are less sure than usual. That near the conduction-band bottom, and at so high a charge, (−3/−4) may not lie in the gap at all, given the error of the correction for the cell's size.", "These further numbers aren't settled. States at a charge of +2 and −4 aren't counted, since the whole cell rearranged. If they are counted, then by r²SCAN's own states, at +2, +1, 0, −1, −2, −3 and −4, (+2/0) lies 0.93 eV above the valence-band top, and (−2/−4) lies 0.85 eV below the conduction-band bottom.", "The remaining notes are on the crystal's structure and ground state.", "The crystal's relaxation moved far from the starting structure.", "Without spin–orbit coupling, a wide gap in r²SCAN of an oxide of Bi is typically within about 10% of the measured edge of absorption."], "on_the_method": {"known_error": "This sort of defect wasn't checked systematically, but donors' levels deeper than 0.1 eV were 0.4 eV from measured ones on average, and anion vacancies' 0.6 eV; formation energies were 0.5 eV off for Schottky and Frenkel pairs, nearly all in halides, and a like calculation of neutral oxygen vacancies was 0.8 eV off."}}, "run_times": {"this_property": ["Our DFT code, r²SCAN single point (15 atoms, 36 k-points): 20 s on 4 vCPUs (Intel Xeon 6975P-C).", "Our DFT code, HSE06 single point with band energies (15 atoms, 36 k-points, bands at 3 k-points): 2.9 min on 16 vCPUs (AMD EPYC).", "Our DFT code, r²SCAN single point with band energies (15 atoms, 75 k-points, bands at 4 k-points): 68 s on 4 vCPUs (Intel Xeon Platinum 8124M).", "Our DFT code, r²SCAN DFPT Γ-point phonons, permittivity and Born charges with their ground state (15 atoms, 36 k-points, further k-points of its own for the field's response): 65 s on 16 vCPUs (AMD EPYC).", "pydefect, finite-size charge corrections, 37 runs: 2 to 4 s each on 4 vCPUs, summing to 99 s.", "Its runs, timed or not, include those on the perfect crystal, and any on an element, but not those behind its hull of competing phases."]}}